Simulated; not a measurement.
{"material": "Ge₀.₉₆₈₇₅Sn₀.₀₃₁₂₅/Si₀.₉₀₆₂₅Sn₀.₀₉₃₇₅ on Ge(001)", "family": "junctions of silicon, germanium and tin", "design": {"substrate": "Ge", "face": "001", "first": "Ge0.96875Sn0.03125", "second": "Si0.90625Sn0.09375"}, "junction": "Ge₀.₉₆₈₇₅Sn₀.₀₃₁₂₅/Si₀.₉₀₆₂₅Sn₀.₀₉₃₇₅ on Ge(001)", "substrate": "Ge", "face": "001", "method": "VASP 6.6.1, with our DFT code for larger cells. Each layer is strained to the substrate's lattice and relaxed in r²SCAN+rVV10. Its band edges are HSE06's, plus the shift that spin–orbit coupling gives the valence edge in r²SCAN. A superlattice of the two, relaxed in r²SCAN, lines them up. An alloy's conduction edge is the centre of its lowest unfolded valley. An alloy's valence edge comes from the centre of its cell's three top levels, split again by the standard three-band formula, with its parents' calculated splitting under this strain and the cell's own strength of spin–orbit coupling. For both layers, our DFT code then relaxed the small cell and several random ones of 256 atoms in r²SCAN+rVV10, under the same strain, and calculated their levels in HSE06. The random cells' mean edges take the place of the small cell's. They are lined up with that cell by the mean potential at their atoms. The two programs' energies are matched at the small cell's highest filled and lowest empty levels, and our DFT code's unfolded weights are scaled to match VASP's in the small cell. The superlattice, the spin–orbit shift and the structures that are shown are the small cell's. In each random cell, the top levels that the strain leaves within 0.1 eV of the highest are averaged and split again, and a valley's centre leaves out levels over 1 eV above its median.", "check_against_measurements": {"summary": "Against 19 measured junctions on (001), the barrier for holes missed by 0.10 eV on average, which passed narrowly. Most were measured by only one laboratory each, 17 have pure silicon as one side, and only three differ in tin, by up to 10%. The four barriers for electrons all join silicon to alloys with at most 35% germanium, so those in germanium-rich or tin alloys are unchecked, as are junctions of germanium with its tin alloys, the (110) face and the gaps.", "properties": {"barrier for holes": {"bar": "met", "least_change_taken_as_resolved": "0.2 eV"}, "barrier for electrons": {"bar": "missed, with only four measured junctions against the six needed, though those were 0.05 eV off on average", "least_change_taken_as_resolved": "0.2 eV"}}}, "limits": "The atoms are at rest and the interfaces abrupt. Each layer is taken as coherent and uniform, whether or not it could be grown so. This method's gaps are mostly too small, by up to about 0.3 eV in cubic III–V compounds, 0.5 in cubic II–VI ones and 0.9 in ZnO, so it can close a narrow gap that is really open. The random cells' standard errors are only from the scatter between them, and their edges aren't known to have converged with their size. A widely spread valley's centre is only a rough stand-in for a band edge, since real states lie below it. It depends a little on how the two programs' energies are matched, and on how far up its levels are counted. Alloys of very unlike anions can have partly localised states above their valence edge. The check against measurements was made without the larger cells, so it doesn't test that step.", "definition": "A barrier is the step in energy that a carrier meets in passing from the first layer into the second, as the mean of the superlattice's two interfaces. For electrons it is the second layer's conduction edge less the first's, and for holes the first layer's valence edge less the second's.", "barriers_eV": {"HSE06": {"electrons": -0.534, "holes": 0.458}, "HSE06 with spin–orbit coupling": {"electrons": -0.534, "holes": 0.544}}, "alignment_as_calculated": "of type II, with electrons in the second layer and holes in the first, whose edges lie 0.12 eV apart (within the method's error of touching)", "first_layer": {"material": "Ge0.96875Sn0.03125", "cell": "one special quasirandom structure of 32 atoms, and 4 random cells of 256 for its edges", "unstrained_a_by_Vegards_law_A": 5.678, "mean_strain_in_plane_percent": -0.49, "strain_along_growth_axis_percent": 0.44, "mean_tensile_stress_in_plane_GPa": -0.8, "mean_bond_lengths_A": {"Ge–Ge": 2.447, "Ge–Sn": 2.568}, "band_gap_eV": {"HSE06": 0.754, "HSE06 with spin–orbit coupling": 0.652}, "standard_errors_of_the_random_cells_mean_eV": {"valence_edge": 0.001, "conduction_edge": 0.002, "gap": 0.002}, "HSE06_valleys_above_conduction_edge_eV": {"L": [0.0, 0.0, 0.0, 0.0], "Γ": [0.05], "Δ": [0.22, 0.22, 0.32], "X": [0.41, 0.41, 0.5]}, "splitting_of_top_two_valence_bands_from_its_parents_under_this_strain_eV": 0.046, "small_cells_own_highest_level_above_the_valence_edge_eV": 0.015, "structure_before_relaxing": {"cell_A": [[7.99, 0.0, 0.0], [0.0, 7.99, 0.0], [0.0, 0.0, 11.409]], "symbols": ["Ge", "Ge", "Ge", "Ge", "Ge", "Ge", "Ge", "Ge", "Ge", "Ge", "Ge", "Ge", "Ge", "Ge", "Ge", "Ge", "Ge", "Ge", "Ge", "Ge", "Ge", "Ge", "Ge", "Ge", "Ge", "Ge", "Ge", "Ge", "Ge", "Sn", "Ge", "Ge"], "positions_A": [[0.0, 0.0, 0.713], [1.998, 0.0, 2.139], [1.998, 1.998, 3.565], [0.0, 1.998, 4.991], [0.0, 0.0, 6.418], [1.998, 0.0, 7.844], [1.998, 1.998, 9.27], [0.0, 1.998, 10.696], [0.0, 3.995, 0.713], [1.998, 3.995, 2.139], [1.998, 5.993, 3.565], [0.0, 5.993, 4.991], [0.0, 3.995, 6.418], [1.998, 3.995, 7.844], [1.998, 5.993, 9.27], [0.0, 5.993, 10.696], [3.995, 0.0, 0.713], [5.993, 0.0, 2.139], [5.993, 1.998, 3.565], [3.995, 1.998, 4.991], [3.995, 0.0, 6.418], [5.993, 0.0, 7.844], [5.993, 1.998, 9.27], [3.995, 1.998, 10.696], [3.995, 3.995, 0.713], [5.993, 3.995, 2.139], [5.993, 5.993, 3.565], [3.995, 5.993, 4.991], [3.995, 3.995, 6.418], [5.993, 3.995, 7.844], [5.993, 5.993, 9.27], [3.995, 5.993, 10.696]]}, "structure_after_relaxing": {"cell_A": [[7.99, 0.0, 0.0], [0.0, 7.99, 0.0], [0.0, 0.0, 11.406]], "symbols": ["Ge", "Ge", "Ge", "Ge", "Ge", "Ge", "Ge", "Ge", "Ge", "Ge", "Ge", "Ge", "Ge", "Ge", "Ge", "Ge", "Ge", "Ge", "Ge", "Ge", "Ge", "Ge", "Ge", "Ge", "Ge", "Ge", "Ge", "Ge", "Ge", "Sn", "Ge", "Ge"], "positions_A": [[0.017, 0.0, 0.736], [1.998, -0.0, 2.139], [1.998, 1.981, 3.542], [0.016, 1.981, 4.967], [0.001, 0.0, 6.42], [1.998, 0.0, 7.842], [1.998, 1.997, 9.264], [0.016, 1.981, 10.717], [0.0, 3.995, 0.714], [1.998, 3.995, 2.138], [1.998, 6.009, 3.542], [0.016, 6.009, 4.967], [0.085, 3.995, 6.338], [1.998, 3.995, 7.833], [1.998, 5.993, 9.264], [0.016, 6.009, 10.717], [3.978, -0.0, 0.735], [5.993, 0.0, 2.139], [5.993, 1.997, 3.564], [3.979, 1.981, 4.967], [3.995, 0.0, 6.42], [5.993, -0.0, 7.851], [5.993, 1.913, 9.345], [3.979, 1.981, 10.717], [3.995, 3.995, 0.714], [5.993, 3.995, 2.139], [5.993, 5.993, 3.564], [3.979, 6.009, 4.967], [3.911, 3.995, 6.338], [5.993, 3.995, 7.842], [5.993, 6.077, 9.345], [3.979, 6.009, 10.717]]}}, "second_layer": {"material": "Si0.90625Sn0.09375", "cell": "one special quasirandom structure of 32 atoms, and 4 random cells of 256 for its edges", "unstrained_a_by_Vegards_law_A": 5.535, "mean_strain_in_plane_percent": 2.08, "strain_along_growth_axis_percent": -1.71, "mean_tensile_stress_in_plane_GPa": 3.4, "mean_bond_lengths_A": {"Si–Si": 2.389, "Si–Sn": 2.546, "Sn–Sn": 2.707}, "band_gap_eV": {"HSE06": 0.678, "HSE06 with spin–orbit coupling": 0.662}, "standard_errors_of_the_random_cells_mean_eV": {"valence_edge": 0.007, "conduction_edge": 0.001, "gap": 0.007}, "HSE06_valleys_above_conduction_edge_eV": {"Δ": [0.33, 0.33, 0.0], "X": [0.44, 0.44, 0.16], "L": [0.89, 0.89, 0.89, 0.89], "Γ": [2.02]}, "splitting_of_top_two_valence_bands_from_its_parents_under_this_strain_eV": 0.226, "small_cells_own_highest_level_above_the_valence_edge_eV": 0.004, "structure_before_relaxing": {"cell_A": [[7.99, 0.0, 0.0], [0.0, 7.99, 0.0], [0.0, 0.0, 10.858]], "symbols": ["Si", "Si", "Si", "Si", "Si", "Si", "Si", "Si", "Si", "Si", "Si", "Si", "Si", "Si", "Si", "Si", "Si", "Si", "Si", "Si", "Si", "Si", "Sn", "Si", "Si", "Si", "Si", "Si", "Si", "Sn", "Si", "Sn"], "positions_A": [[0.0, 0.0, 0.679], [1.998, 0.0, 2.036], [1.998, 1.998, 3.393], [0.0, 1.998, 4.75], [0.0, 0.0, 6.108], [1.998, 0.0, 7.465], [1.998, 1.998, 8.822], [0.0, 1.998, 10.179], [0.0, 3.995, 0.679], [1.998, 3.995, 2.036], [1.998, 5.993, 3.393], [0.0, 5.993, 4.75], [0.0, 3.995, 6.108], [1.998, 3.995, 7.465], [1.998, 5.993, 8.822], [0.0, 5.993, 10.179], [3.995, 0.0, 0.679], [5.993, 0.0, 2.036], [5.993, 1.998, 3.393], [3.995, 1.998, 4.75], [3.995, 0.0, 6.108], [5.993, 0.0, 7.465], [5.993, 1.998, 8.822], [3.995, 1.998, 10.179], [3.995, 3.995, 0.679], [5.993, 3.995, 2.036], [5.993, 5.993, 3.393], [3.995, 5.993, 4.75], [3.995, 3.995, 6.108], [5.993, 3.995, 7.465], [5.993, 5.993, 8.822], [3.995, 5.993, 10.179]]}, "structure_after_relaxing": {"cell_A": [[7.99, 0.0, 0.0], [0.0, 7.99, 0.0], [0.0, 0.0, 10.881]], "symbols": ["Si", "Si", "Si", "Si", "Si", "Si", "Si", "Si", "Si", "Si", "Si", "Si", "Si", "Si", "Si", "Si", "Si", "Si", "Si", "Si", "Si", "Si", "Sn", "Si", "Si", "Si", "Si", "Si", "Si", "Sn", "Si", "Sn"], "positions_A": [[0.044, -0.006, 0.734], [1.983, -0.002, 2.097], [1.979, 1.977, 3.401], [0.02, 1.978, 4.728], [0.022, -0.001, 6.062], [1.977, 0.01, 7.453], [1.989, 1.993, 8.848], [0.131, 1.988, 10.323], [0.022, 4.013, 0.709], [1.982, 3.997, 2.095], [1.997, 6.01, 3.376], [0.038, 6.003, 4.704], [0.132, 3.986, 5.971], [1.972, 3.979, 7.447], [1.885, 5.992, 8.74], [0.032, 6.02, 10.222], [3.959, 0.096, 0.83], [6.01, 0.021, 2.073], [6.011, 1.998, 3.428], [3.973, 1.978, 4.735], [3.976, -0.025, 6.092], [6.016, -0.083, 7.354], [5.986, 1.889, 8.948], [3.852, 1.984, 10.332], [3.974, 3.904, 0.803], [6.008, 3.973, 2.068], [5.991, 5.989, 3.398], [3.955, 6.002, 4.709], [3.857, 4.005, 6.003], [6.008, 4.082, 7.36], [6.122, 6.118, 8.836], [3.981, 6.013, 10.218]]}}, "superlattice_before_relaxing": {"cell_A": [[7.99, 0.0, 0.0], [0.0, 7.99, 0.0], [0.0, 0.0, 33.431]], "symbols": ["Ge", "Ge", "Ge", "Ge", "Ge", "Ge", "Ge", "Ge", "Ge", "Ge", "Ge", "Ge", "Ge", "Ge", "Ge", "Ge", "Ge", "Ge", "Ge", "Ge", "Ge", "Ge", "Ge", "Ge", "Ge", "Ge", "Ge", "Ge", "Ge", "Sn", "Ge", "Ge", "Ge", "Ge", "Ge", "Ge", "Ge", "Ge", "Ge", "Ge", "Ge", "Ge", "Ge", "Ge", "Ge", "Ge", "Ge", "Ge", "Si", "Si", "Si", "Si", "Si", "Si", "Si", "Si", "Si", "Si", "Si", "Si", "Si", "Si", "Si", "Si", "Si", "Si", "Si", "Si", "Si", "Si", "Sn", "Si", "Si", "Si", "Si", "Si", "Si", "Sn", "Si", "Sn", "Si", "Si", "Si", "Si", "Si", "Si", "Si", "Si", "Si", "Si", "Si", "Si", "Si", "Si", "Si", "Si"], "positions_A": [[0.017, 0.0, 0.736], [1.998, 0.0, 2.139], [1.998, 1.981, 3.542], [0.016, 1.981, 4.967], [0.001, 0.0, 6.42], [1.998, 0.0, 7.842], [1.998, 1.997, 9.264], [0.016, 1.981, 10.717], [0.0, 3.995, 0.714], [1.998, 3.995, 2.138], [1.998, 6.009, 3.542], [0.016, 6.009, 4.967], [0.085, 3.995, 6.338], [1.998, 3.995, 7.833], [1.998, 5.993, 9.264], [0.016, 6.009, 10.717], [3.978, 0.0, 0.735], [5.993, 0.0, 2.139], [5.993, 1.997, 3.564], [3.979, 1.981, 4.967], [3.995, 0.0, 6.42], [5.993, 7.99, 7.851], [5.993, 1.913, 9.345], [3.979, 1.981, 10.717], [3.995, 3.995, 0.714], [5.993, 3.995, 2.139], [5.993, 5.993, 3.564], [3.979, 6.009, 4.967], [3.911, 3.995, 6.338], [5.993, 3.995, 7.842], [5.993, 6.077, 9.345], [3.979, 6.009, 10.717], [0.017, 0.0, 12.142], [1.998, 0.0, 13.545], [1.998, 1.981, 14.948], [0.016, 1.981, 16.374], [0.0, 3.995, 12.12], [1.998, 3.995, 13.545], [1.998, 6.009, 14.948], [0.016, 6.009, 16.374], [3.978, 0.0, 12.142], [5.993, 0.0, 13.545], [5.993, 1.997, 14.97], [3.979, 1.981, 16.374], [3.995, 3.995, 12.12], [5.993, 3.995, 13.545], [5.993, 5.993, 14.97], [3.979, 6.009, 16.374], [0.044, 7.984, 17.844], [1.983, 7.989, 19.207], [1.979, 1.977, 20.511], [0.02, 1.978, 21.838], [0.022, 7.989, 23.172], [1.977, 0.01, 24.563], [1.989, 1.993, 25.958], [0.131, 1.988, 27.432], [0.022, 4.013, 17.818], [1.982, 3.997, 19.204], [1.997, 6.01, 20.486], [0.038, 6.003, 21.814], [0.132, 3.986, 23.081], [1.972, 3.979, 24.556], [1.885, 5.992, 25.849], [0.032, 6.02, 27.331], [3.959, 0.096, 17.94], [6.01, 0.021, 19.182], [6.011, 1.998, 20.537], [3.973, 1.978, 21.845], [3.976, 7.965, 23.202], [6.016, 7.907, 24.464], [5.986, 1.889, 26.058], [3.852, 1.984, 27.441], [3.974, 3.904, 17.913], [6.008, 3.973, 19.177], [5.991, 5.989, 20.507], [3.955, 6.002, 21.818], [3.857, 4.005, 23.113], [6.008, 4.082, 24.47], [6.122, 6.118, 25.946], [3.981, 6.013, 27.328], [0.044, 7.984, 28.725], [1.983, 7.989, 30.088], [1.979, 1.977, 31.392], [0.02, 1.978, 32.719], [0.022, 4.013, 28.699], [1.982, 3.997, 30.085], [1.997, 6.01, 31.367], [0.038, 6.003, 32.695], [3.959, 0.096, 28.821], [6.01, 0.021, 30.063], [6.011, 1.998, 31.418], [3.973, 1.978, 32.726], [3.974, 3.904, 28.794], [6.008, 3.973, 30.058], [5.991, 5.989, 31.388], [3.955, 6.002, 32.699]]}, "superlattice_after_relaxing": {"cell_A": [[7.99, 0.0, 0.0], [0.0, 7.99, 0.0], [0.0, 0.0, 33.431]], "symbols": ["Ge", "Ge", "Ge", "Ge", "Ge", "Ge", "Ge", "Ge", "Ge", "Ge", "Ge", "Ge", "Ge", "Ge", "Ge", "Ge", "Ge", "Ge", "Ge", "Ge", "Ge", "Ge", "Ge", "Ge", "Ge", "Ge", "Ge", "Ge", "Ge", "Sn", "Ge", "Ge", "Ge", "Ge", "Ge", "Ge", "Ge", "Ge", "Ge", "Ge", "Ge", "Ge", "Ge", "Ge", "Ge", "Ge", "Ge", "Ge", "Si", "Si", "Si", "Si", "Si", "Si", "Si", "Si", "Si", "Si", "Si", "Si", "Si", "Si", "Si", "Si", "Si", "Si", "Si", "Si", "Si", "Si", "Sn", "Si", "Si", "Si", "Si", "Si", "Si", "Sn", "Si", "Sn", "Si", "Si", "Si", "Si", "Si", "Si", "Si", "Si", "Si", "Si", "Si", "Si", "Si", "Si", "Si", "Si"], "positions_A": [[-0.02, -0.004, 0.663], [2.002, -0.002, 2.048], [1.999, 1.971, 3.493], [0.022, 1.978, 4.946], [0.003, 0.001, 6.416], [1.996, 0.001, 7.851], [1.997, 1.996, 9.283], [0.022, 1.975, 10.752], [-0.014, 4.007, 0.692], [2.002, 4.002, 2.102], [2.003, 6.024, 3.501], [0.021, 6.016, 4.946], [0.088, 3.996, 6.327], [1.996, 3.995, 7.839], [1.997, 5.994, 9.281], [0.022, 6.012, 10.75], [4.014, 0.006, 0.642], [5.987, 0.003, 2.113], [5.99, 1.997, 3.547], [3.972, 1.977, 4.95], [3.992, 0.003, 6.421], [5.993, 7.991, 7.861], [5.993, 1.91, 9.372], [3.973, 1.975, 10.752], [4.008, 3.997, 0.67], [5.987, 3.999, 2.128], [5.986, 5.999, 3.549], [3.973, 6.016, 4.957], [3.907, 3.995, 6.332], [5.994, 3.994, 7.85], [5.993, 6.079, 9.37], [3.973, 6.012, 10.75], [0.03, -0.002, 12.2], [1.997, -0.003, 13.651], [1.997, 2.008, 15.047], [-0.016, 2.003, 16.46], [0.005, 3.994, 12.155], [1.997, 3.992, 13.597], [1.996, 5.976, 15.047], [-0.012, 5.979, 16.466], [3.966, -0.003, 12.201], [5.994, -0.004, 13.592], [5.994, 2.001, 15.007], [4.012, 2.003, 16.455], [3.991, 3.994, 12.156], [5.994, 3.993, 13.577], [5.996, 5.982, 15.013], [4.009, 5.979, 16.456], [-0.017, 7.989, 17.821], [2.004, 7.992, 19.091], [2.011, 1.962, 20.446], [0.028, 1.97, 21.773], [0.029, 7.994, 23.141], [1.975, 0.014, 24.548], [1.988, 1.992, 25.948], [0.14, 1.986, 27.432], [-0.01, 3.987, 17.848], [2.004, 3.985, 19.146], [2.0, 6.018, 20.417], [0.053, 6.006, 21.785], [0.141, 3.976, 23.041], [1.969, 3.974, 24.539], [1.883, 5.993, 25.831], [0.038, 6.025, 27.322], [4.013, -0.004, 17.81], [5.988, -0.007, 19.17], [5.982, 1.991, 20.505], [3.968, 1.97, 21.831], [3.971, 7.963, 23.189], [6.02, 7.909, 24.445], [5.985, 1.887, 26.055], [3.843, 1.981, 27.444], [4.007, 3.991, 17.838], [5.988, 3.992, 19.182], [5.99, 5.989, 20.518], [3.941, 6.005, 21.796], [3.851, 4.005, 23.092], [6.014, 4.079, 24.447], [6.125, 6.12, 25.933], [3.975, 6.019, 27.322], [0.058, 7.983, 28.736], [1.976, 7.988, 30.154], [1.967, 2.015, 31.437], [-0.012, 2.011, 32.76], [0.028, 4.019, 28.689], [1.976, 4.008, 30.097], [1.994, 5.985, 31.443], [-0.022, 5.987, 32.725], [3.941, 0.097, 28.84], [6.014, 0.027, 30.051], [6.023, 2.008, 31.399], [4.006, 2.011, 32.707], [3.967, 3.907, 28.791], [6.013, 3.977, 30.035], [5.993, 5.99, 31.358], [4.014, 5.988, 32.718]]}, "run_times": ["r²SCAN+rVV10 relaxation of the 32-atom cell in our DFT code, 2 runs (32 atoms): 14 to 17 s each on 16 vCPUs (AMD EPYC, Intel Xeon).", "HSE06 levels of the 32-atom cell in our DFT code, 2 runs (32 atoms): 15 to 36 s each on 16 vCPUs (Intel Xeon).", "r²SCAN+rVV10 relaxation of a random cell of 256 atoms in our DFT code, 8 runs (256 atoms): 90 to 852 s each on 32 vCPUs (AMD EPYC, Intel Xeon).", "HSE06 levels of a random cell of 256 atoms in our DFT code, 4 runs (256 atoms): 25 to 32 s each on one H100.", "HSE06 levels of a random cell of 256 atoms in our DFT code, 4 runs (256 atoms): 15 to 16 s each on one H200."]}